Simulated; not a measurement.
{"formula": "Ba5Rh2Au2", "space_group": "Cmce", "property": "relaxed structure and formation energy", "method": {"name": "r²SCAN", "program": "dft", "known_error": "On alloys and other crystals with few anions or none in our tests, it missed measured formation enthalpies by 0.05 eV per atom and volumes by 1.5% on average. Its competing phases and elements may have used any of our builds. Put on one zero, their energies agreed within 0.13 meV per atom in nine of ten, but about one magnetic run in fifty ended in another state."}, "notes": ["A learned potential took the relaxation's first steps, and DFT finished it. No distortion of lower symmetry was looked for, except any that an order of spins or orbitals brings, so the crystal may be unstable against one.", "The values with spin–orbit coupling rest on a further run, with no atom moved. All the others leave it out.", "The hull is built from a list of measured and predicted phases of these elements, in the same method. Most of those were relaxed by a learned potential and then loosely by DFT, which in a few left the potential's cell as it was.", "In our tests the cohesive energies of 22 transition metals missed by 0.4 eV per atom on average, and a compound carries its elements' errors in proportion.", "The states at the Fermi level are averaged over about 0.1 eV.", "A label such as Ba1 counts that element's sites, in the structure's order.", "The formation energy is relative to bcc Ba, fcc Rh and fcc Au.", "Our list of phases has no other structure of this formula, so none was compared."], "values": {"formation_energy_eV_per_atom": -0.441, "energy_above_hull_meV_per_atom": 36, "cohesive_energy_eV_per_atom": 3.54, "band_gap_eV": 0.0, "states_at_fermi_level_per_eV_per_atom": 0.7, "unenhanced_sommerfeld_coefficient_mJ_per_K2_per_mol_of_atoms": 1.64, "density_g_per_cm3": 7.23, "volume_Å3_per_atom": 32.83, "magnetic_order": "none", "formation_energy_with_spin_orbit_eV_per_atom": -0.432, "band_gap_with_spin_orbit_eV": 0.0, "states_at_fermi_level_with_spin_orbit_per_eV_per_atom": 0.66, "dimensions_of_bonding": 3, "is_polar": false, "nearest_neighbours_Å": {"Rh–Rh": 2.72, "Ba–Rh": 3.19, "Ba–Au": 3.38}, "neighbours": {"Ba1": "4 Rh (2 at 3.36 and 2 at 3.44 Å), 2 Au at 3.43 Å and 8 Ba (4 at 3.79 and 4 at 3.81 Å)", "Ba2": "3 Rh (1 at 3.19, 1 at 3.31 and 1 at 3.36 Å), 3 Au (1 at 3.38 and 2 at 3.39 Å) and 2 Ba at 3.79 and 3.81 Å", "Rh": "1 Rh at 2.72 Å and 8 Ba at 3.19 to 3.44 Å", "Au": "7 Ba (2 at 3.38, 4 at 3.39 and 1 at 3.43 Å)"}, "lowest_mixture_of_other_formulas": [{"formula": "Ba5RhAu2", "space_group": "Pbam", "share_of_atoms": 0.444, "formation_energy_eV_per_atom": -0.512, "structure_is_by_analogy": true}, {"formula": "BaRh", "space_group": "R-3m", "share_of_atoms": 0.333, "formation_energy_eV_per_atom": -0.223, "structure_is_from": "Alexandria"}, {"formula": "BaAu", "space_group": "Pnma", "share_of_atoms": 0.222, "formation_energy_eV_per_atom": -0.789, "structure_is_from": "the Materials Project"}], "energy_above_that_mixture_meV_per_atom": 36}, "structure": {"cell": {"a": 16.589, "b": 8.503, "c": 8.378}, "sites": [["Ba", "4a", 0, 0, 0], ["Ba", "16g", 0.1294, 0.1715, 0.3323], ["Rh", "8f", 0, 0.1191, 0.608], ["Au", "8d", 0.2065, 0, 0]], "relaxed_in": "r²SCAN", "before_relaxation": {"source": "a calculated one from the Alexandria database", "space_group": "Cmce", "cell": {"a": 16.827, "b": 8.588, "c": 8.497}, "sites": [["Ba", "4a", 0, 0, 0], ["Ba", "16g", 0.1303, 0.1719, 0.3325], ["Rh", "8f", 0, 0.1162, 0.6092], ["Au", "8d", 0.2054, 0, 0]]}}, "notes_on_the_results": {"notes": ["No lower state came from starting with parallel or opposed spins."]}, "run_times": {"relaxation_and_ground_state": ["The learned potential PET-MAD, first guess at the structure, which DFT may not use (18 atoms): 8 s on 4 vCPUs (AMD EPYC).", "r²SCAN single point, 3 runs (18 atoms): from 27 s (72 k-points, light settings) to 34 s (16 k-points, spin-polarised) on 4 vCPUs (Intel Xeon), summing to 89 s.", "r²SCAN single point, 9 runs: from 17 s (18 atoms, 72 k-points, spin-polarised, light settings) to 60 s (36 atoms, 36 k-points, spin-polarised, light settings) on 16 vCPUs (Intel Xeon), summing to 4.8 min.", "r²SCAN relaxation (18 atoms, 72 k-points, 5 steps): 35 s on 16 vCPUs (Intel Xeon).", "r²SCAN single point with band energies (18 atoms, 90 k-points, bands at 91 k-points): 55 s on 16 vCPUs (Intel Xeon).", "r²SCAN single point with density of states (18 atoms, 36 k-points, 288-point k-mesh for the density of states): 25 s on 16 vCPUs (Intel Xeon).", "r²SCAN+SOC single point with density of states (18 atoms, 36 k-points, 288-point k-mesh for the density of states): 84 s on 16 vCPUs (Intel Xeon).", "Together these used 2.3 vCPU-hours."]}}